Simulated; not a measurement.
{"formula": "SrBiO3", "space_group": "R-3c", "property": "relaxed structure and formation energy", "method": {"name": "r²SCAN", "program": "dft", "known_error": "On oxides and halides in our tests, it missed measured formation enthalpies by 0.07 eV per atom and volumes by 1% on average. Its competing phases and elements may have used any of our builds. Put on one zero, their energies agreed within 0.13 meV per atom in nine of ten, but about one magnetic run in fifty ended in another state."}, "notes": ["A learned potential took the relaxation's first steps, and DFT finished it. No distortion of lower symmetry was looked for, except any that an order of spins or orbitals brings, so the crystal may be unstable against one.", "The values with spin–orbit coupling rest on a further run, with no atom moved. All the others leave it out. In our tests on four compounds of Pb, formation energies lay 0.12 eV per atom below measured enthalpies on average without the coupling, and 0.03 below with it.", "The hull is built from a list of measured and predicted phases of these elements, in the same method. Most of those were relaxed by a learned potential and then loosely by DFT, which in a few left the potential's cell as it was.", "Without spin–orbit coupling, which lowers free atoms of Tl, Pb, Bi and Po, the cohesive energy is too high.", "The states at the Fermi level are averaged over about 0.1 eV.", "The formation energy is relative to fcc Sr (ferromagnetic in r²SCAN, unlike the real metal; the moments lower that metal by about 8 meV per Sr atom), rhombohedral Bi and O₂ molecules."], "caution": "Some of these results are doubtful; see the notes after them.", "values": {"formation_energy_eV_per_atom": -1.948, "energy_above_hull_meV_per_atom": 48, "cohesive_energy_eV_per_atom": 4.47, "band_gap_eV": 0.0, "states_at_fermi_level_per_eV_per_atom": 0.18, "unenhanced_sommerfeld_coefficient_mJ_per_K2_per_mol_of_atoms": 0.43, "density_g_per_cm3": 7.32, "volume_Å3_per_atom": 15.63, "magnetic_order": "none", "formation_energy_with_spin_orbit_eV_per_atom": -1.849, "band_gap_with_spin_orbit_eV": 0.0, "states_at_fermi_level_with_spin_orbit_per_eV_per_atom": 0.19, "dimensions_of_bonding": 3, "is_polar": false, "nearest_neighbours_Å": {"Bi–O": 2.2, "Sr–O": 2.5}, "neighbours": {"Sr": "9 O (3 at 2.50 and 6 at 3.06 Å) [3 more O at 3.58 Å]", "Bi": "6 O at 2.20 Å [BiO₆ octahedron]", "O": "2 Bi at 2.20 Å (152° apart) and 3 Sr (1 at 2.50 and 2 at 3.06 Å)"}, "shortest_distances_of_other_pairs_Å": {"Sr–Bi": 3.66}, "lowest_mixture_of_other_formulas": [{"formula": "Sr4Bi2O9", "space_group": "P2_1/c", "share_of_atoms": 0.375, "formation_energy_eV_per_atom": -2.206, "structure_is_by_analogy": true}, {"formula": "SrBi2O4", "space_group": "C2/m", "share_of_atoms": 0.35, "formation_energy_eV_per_atom": -1.855, "structure_is_from": "the Materials Project"}, {"formula": "Sr2Bi2O7", "space_group": "Imma", "share_of_atoms": 0.275, "formation_energy_eV_per_atom": -1.875, "structure_is_by_analogy": true}], "energy_above_that_mixture_meV_per_atom": 44}, "measured": ["Measured on SrBiO3 (P21/c): volume 15.38 Å³/atom (diffraction)."], "structure": {"cell": {"a": 6.078, "c": 14.659}, "sites": [["Sr", "6a", 0, 0, 0.25], ["Bi", "6b", 0, 0, 0], ["O", "18e", 0.4115, 0, 0.25]], "relaxed_in": "r²SCAN", "before_relaxation": {"source": "a calculated one from the Open Quantum Materials Database", "space_group": "R-3c", "cell": {"a": 6.086, "c": 14.697}, "sites": [["Sr", "6a", 0, 0, 0.25], ["Bi", "6b", 0, 0, 0], ["O", "18e", 0.4074, 0, 0.25]]}}, "notes_on_the_results": {"notes": ["Through its 9 O, Sr shares faces with 2 Bi, edges with 6 Sr and 6 Bi, and corners with 6 Sr. Through its 6 O, Bi shares faces with 2 Sr, edges with 6 Sr, and corners with 6 Bi (Bi–O–Bi 152°).", "The crystal lies 48 meV per atom above another structure of this formula, a measured one (COD 1008815) in space group P2_1/c. That structure has a formation energy of −1.995 eV per atom and 15.5 Å³ per atom, and is listed with 20 atoms in its primitive cell. On its own mesh of k-points, that structure's gap is 0.8 eV in r²SCAN (a full calculation, which looks between those k-points, may find it up to 1 eV narrower, or closed).", "No moments survive from a start with parallel spins.", "Its electrons could fill whole bands, but these overlap the next by at least 0.71 eV.", "By the formula's charges, its Bi has a partly filled s shell, so in the real crystal those ions may split into two valences and open a gap. In our tests BaBiO₃, SrBiO₃ and BiO₂ were metals with one Bi site, but had gaps in lower forms with two."]}, "run_times": {"relaxation_and_ground_state": ["The learned potential PET-MAD, first guess at the structure, which DFT may not use (10 atoms): 10 s on 4 vCPUs (Intel Xeon).", "r²SCAN single point, 4 runs (10 atoms): from 6 s (5×5×5 k-mesh, light settings) to 17 s (8×8×8 k-mesh) on 4 vCPUs (AMD EPYC), summing to 44 s.", "r²SCAN relaxation (10 atoms, 7×7×7 k-mesh, 5 steps): 7 s on 16 vCPUs (AMD EPYC).", "r²SCAN single point with band energies (10 atoms, 7×7×7 k-mesh, bands at 162 k-points): 11 s on 16 vCPUs (AMD EPYC).", "r²SCAN single point with density of states (10 atoms, 5×5×5 k-mesh, 10×10×10 k-mesh for the density of states): 13 s on 4 vCPUs (AMD EPYC).", "r²SCAN+SOC single point with density of states (10 atoms, 5×5×5 k-mesh, 10×10×10 k-mesh for the density of states): 43 s on 16 vCPUs (AMD EPYC).", "Together these used 21 vCPU-minutes."]}}